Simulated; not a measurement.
{"series": "infrared bands: dissociative adsorption, as the face changes (reaction: SiH₃Cl(g) → SiH₃* + Cl*; crystal: Si; cover of the other sites: H)", "what_changes": "the face", "about": "These values are gathered from the members' own records, and the series may have further members that aren't given here. A pair of members is compared in the methods that have both. The methods disagree on it if two put it in opposite orders, each by more than any stated margin, and it's otherwise too close to tell if one is within that margin. Signs are counted likewise. A percentage is null where the mean size is within the margin. Agreement between methods doesn't show that they're right.", "quantities": [{"quantity": "the harmonic wavenumber of the mean M–H stretch of MH₃, after the step, in cm⁻¹", "methods_and_checks": ["Plane-wave PAW DFT on slabs in VASP 6.6.1, with each method's force constants at its own minimum, for the atoms around the named group alone. In the quantity's name, M stands for an added group's central atom, A for one of the face's own atoms other than C, N, O or a chalcogen, and Hal for a halogen. A mean is over r²SCAN+rVV10's modes of that motion, by our code's assignment, whatever their phase or intensity, so neither it nor a highest mode need be where a member's band peaks. The other methods' modes are matched to those. Anharmonicity, which these values lack, lowers a stretch of H by about 4%, or more if it's hydrogen-bonded. Against 31 measured bands of groups on semiconductors, r²SCAN+rVV10's wavenumbers (with anharmonicity for stretches of H, and otherwise harmonic) are a median 0.6% off, or 12 cm⁻¹, with 12 too high. 30 are within 6%, and the worst is 7% off. Of 23 differences of 20 cm⁻¹ or more between like bands, 23 have the right sign, and their median error is 30%. That passed our marks, which were a median of 2.5%, nine in ten within 6%, four signs in five, and differences to 50%."], "members": [{"member": "(001)-2×1, at the two atoms of one dimer (bare Si and bare Si)", "note": "Here it's the mean Si–H stretch of SiH₃ on Si.", "r²SCAN+rVV10": 2210.0, "rev-vdW-DF2": 2142.0, "PBEsol": 2145.0}, {"member": "(110), at two bonded surface atoms (bare Si and bare Si)", "note": "Here it's the mean Si–H stretch of SiH₃ on Si.", "r²SCAN+rVV10": 2220.0, "rev-vdW-DF2": 2150.0, "PBEsol": 2145.0}], "agreement": {"margin": 10.0, "all methods": {"on_each_member's_sign": {"agree": 2, "disagree": 0}, "on_each_pair's_order": {"agree": 0, "disagree": 0, "too_close_to_tell": 1}}, "rev-vdW-DF2 against r²SCAN+rVV10": {"on_each_member's_sign": {"agree": 2, "disagree": 0}, "on_each_pair's_order": {"agree": 0, "disagree": 0, "too_close_to_tell": 1}, "mean_difference": -69.0, "mean_absolute_difference_as_percent_of_the_mean_size": 3.1, "mean_absolute_difference_in_changes_between_members_as_percent_of_their_mean_size": null}, "PBEsol against r²SCAN+rVV10": {"on_each_member's_sign": {"agree": 2, "disagree": 0}, "on_each_pair's_order": {"agree": 0, "disagree": 0, "too_close_to_tell": 1}, "mean_difference": -70.0, "mean_absolute_difference_as_percent_of_the_mean_size": 3.2, "mean_absolute_difference_in_changes_between_members_as_percent_of_their_mean_size": null}}}, {"quantity": "the harmonic wavenumber of the mean umbrella of MH₃, after the step, in cm⁻¹", "methods_and_checks": ["Plane-wave PAW DFT on slabs in VASP 6.6.1, with each method's force constants at its own minimum, for the atoms around the named group alone. In the quantity's name, M stands for an added group's central atom, A for one of the face's own atoms other than C, N, O or a chalcogen, and Hal for a halogen. A mean is over r²SCAN+rVV10's modes of that motion, by our code's assignment, whatever their phase or intensity, so neither it nor a highest mode need be where a member's band peaks. The other methods' modes are matched to those. Anharmonicity, which these values lack, lowers a stretch of H by about 4%, or more if it's hydrogen-bonded. Against 31 measured bands of groups on semiconductors, r²SCAN+rVV10's wavenumbers (with anharmonicity for stretches of H, and otherwise harmonic) are a median 0.6% off, or 12 cm⁻¹, with 12 too high. 30 are within 6%, and the worst is 7% off. Of 23 differences of 20 cm⁻¹ or more between like bands, 23 have the right sign, and their median error is 30%. That passed our marks, which were a median of 2.5%, nine in ten within 6%, four signs in five, and differences to 50%."], "members": [{"member": "(001)-2×1, at the two atoms of one dimer (bare Si and bare Si)", "note": "Here it's the mean umbrella of SiH₃ on Si.", "r²SCAN+rVV10": 856.0, "rev-vdW-DF2": 828.0, "PBEsol": 801.0}, {"member": "(110), at two bonded surface atoms (bare Si and bare Si)", "note": "Here it's the mean umbrella of SiH₃ on Si.", "r²SCAN+rVV10": 861.0, "rev-vdW-DF2": 833.0, "PBEsol": 800.0}], "agreement": {"margin": 10.0, "all methods": {"on_each_member's_sign": {"agree": 2, "disagree": 0}, "on_each_pair's_order": {"agree": 0, "disagree": 0, "too_close_to_tell": 1}}, "rev-vdW-DF2 against r²SCAN+rVV10": {"on_each_member's_sign": {"agree": 2, "disagree": 0}, "on_each_pair's_order": {"agree": 0, "disagree": 0, "too_close_to_tell": 1}, "mean_difference": -28.0, "mean_absolute_difference_as_percent_of_the_mean_size": 3.3, "mean_absolute_difference_in_changes_between_members_as_percent_of_their_mean_size": null}, "PBEsol against r²SCAN+rVV10": {"on_each_member's_sign": {"agree": 2, "disagree": 0}, "on_each_pair's_order": {"agree": 0, "disagree": 0, "too_close_to_tell": 1}, "mean_difference": -58.0, "mean_absolute_difference_as_percent_of_the_mean_size": 6.8, "mean_absolute_difference_in_changes_between_members_as_percent_of_their_mean_size": null}}}]}